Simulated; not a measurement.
{"formula": "SnS", "space_group": "Pnma", "property": "an insulator's onset of absorption, refractive index and limiting solar efficiency", "method": {"name": "an absorption spectrum, starting from the crystal as relaxed in r²SCAN+rVV10", "program": "dft", "settings": {"gap": "own", "wavelength": 589, "thickness": 500}, "run_in": "r²SCAN+rVV10", "by_quantity": ["optical gap: r²SCAN+rVV10 with independent particles and r²SCAN+rVV10's gap, where absorption reaches 1 per μm; by direct transitions alone, 0.39 eV above the indirect gap", "birefringence: r²SCAN+rVV10 with independent particles and r²SCAN+rVV10's gap, at long wavelengths; in size", "electronic permittivity: r²SCAN+rVV10 with independent particles and r²SCAN+rVV10's gap; a mean over directions", "refractive index: r²SCAN+rVV10 with independent particles and r²SCAN+rVV10's gap, at long wavelengths; a mean over directions"], "in_general": "Direct transitions are summed as independent particles, usually on r²SCAN's bands, and all are moved by one shift, to the chosen method's least direct gap. Excitons, local fields, phonons and spin–orbit coupling are left out. Abbe numbers are typically a quarter too high, and absorption near the edge is often only half the measured. The DFT code gives the shifted dielectric function and the gap's transitions, from few k-points, since it interpolates by k·p theory. Our own scripts work out the absorption, indices, Kane energy and a film's limiting efficiency under NREL's ASTM G173 spectrum."}, "notes": ["Local fields would lower the index and the absorption most for light polarised perpendicular to its layers."], "values": {"photon_energy_at_which_absorption_reaches_1_per_μm_in_eV": "1.37 (by direct transitions alone, 0.39 eV above the indirect gap)", "height_of_the_onset_of_absorption_above_the_band_gap_in_eV": 0.39, "Kane_energy_of_the_transition_across_the_least_direct_gap_in_eV": 2.43, "spread_of_the_onset_of_absorption_between_polarisations_in_eV": 0.31, "absorption_coefficient_at_589_nm_in_per_μm": 21.14, "limiting_solar_efficiency_of_a_film_500_nm_thick_in_%": 20.9, "refractive_index_at_589_nm": 4.69, "refractive_index_at_589_nm_if_that_lies_below_the_direct_gap": null, "long-wave_refractive_index_by_independent_particles": 3.59, "electronic_permittivity_by_independent_particles": 12.92, "birefringence_at_589_nm": 0.791, "birefringence_at_589_nm_if_that_lies_below_the_direct_gap": null, "long-wave_birefringence_by_independent_particles": 0.212, "Abbe_number": null}, "structure": {"cell": {"a": 11.177, "b": 3.956, "c": 4.444}, "sites": [["Sn", "4c", 0.1186, 0.25, 0.1289], ["S", "4c", 0.3501, 0.25, 0.0154]], "relaxed_in": "r²SCAN+rVV10", "starting_structure": "a measured one from the Crystallography Open Database"}, "notes_on_the_results": {"notes": ["Optical spectrum by independent particles, in the DFT code with r²SCAN+rVV10, without excitons, local fields, phonons or spin–orbit coupling. The least direct gap is the same as in r²SCAN+rVV10, 1.26 eV. The band gap in r²SCAN+rVV10 is 0.98 eV, and without phonons nothing is absorbed between the two.", "The transition across r²SCAN+rVV10's least direct gap, at a point near k = (0, 0.31, 0), is allowed: its Kane energy 2|p|²/m is 2.43 eV, as a mean over polarisations (0.00 along a, 7.3 along b and 0.00 along c).", "Averaged over polarisations, absorption reaches 1 per μm (10⁴ cm⁻¹) at 1.37 eV, which is 0.39 eV above the band gap of 0.98 eV, and 10 per μm at 1.92 eV. At 589 nm (2.10 eV) it is 21 per μm.", "Some polarisation reaches 1 per μm at 1.28 eV, and at 1.59 eV all of them do, a spread of 0.31 eV. By axis, it is first reached at 1.59 eV along a, 1.28 eV along b and 1.53 eV along c.", "Up to 8 eV, the mean ε₂ has peaks of 18 at 2.8 eV and 17 at 4.2 eV.", "With the ions held, the mean permittivity is 12.92 in the static limit, for a long-wave index of 3.59 and a birefringence of 0.212. At 589 nm the mean refractive index is 4.69 (5.00 along a, 4.86 along b and 4.20 along c), with a birefringence of 0.791. That photon's energy lies above the direct gap, so the index there is the real part of a complex one, and can change fast with the wavelength. The mean index doesn't rise from 656 nm to 486, where it is 4.56 and 4.34, so it has no Abbe number.", "Sunlight (AM1.5G) offers 49.6 mA/cm² above the band gap of 0.98 eV, of which a film 500 nm thick on a mirror, with no reflection at its front, absorbs 33.6 by direct transitions. With only the radiative loss of a perfect absorber with that gap, the film's efficiency would be 20.9%."]}, "run_times": {"this_calculation": ["r²SCAN+rVV10 single point with independent-particle optics, 2 runs (8 atoms, 80 k-points): 20 s (1 k-point for the optics, 13 empty bands) and 3.7 min (37 empty bands) on 4 vCPUs (AMD EPYC)."]}}